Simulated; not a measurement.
{"formula": "LiSn2As2", "space_group": "R-3m", "property": "relaxed structure and ground state", "method": {"name": "LDA", "program": "dft", "in_general": "The crystal is relaxed with density functional theory in a plane-wave PAW code, using LDA, the local density approximation, with spin. DFT starts from a learned potential's guess (PET-MAD or PET-OMat) where that lies near the starting structure, and from the starting structure too where the guess goes far. A few collinear magnetic orders are tried wherever a moment survives, and the relaxation keeps the starting symmetry unless such an order lowers it. All this is at 0 K, for perfectly ordered crystals, without zero-point energy, spin–orbit coupling, a Hubbard U or long-range dispersion forces.", "caveats": ["Its PAW files were made for PBE, and in tests two programs' LDA formation energies typically differed by 0.01 eV per atom, and by 0.02 in oxides.", "The real crystal has Sn in place of some of this Li. This is the ideal LiSn₂As₂."]}, "values": {"volume_Å3_per_atom": 22.05, "density_g_per_cm3": 5.94, "formation_energy_eV_per_atom": -0.264, "band_gap_eV": 0.0, "magnetic_order": "none"}, "structure": {"cell": {"a": 3.953, "c": 24.44}, "sites": [["Li", "3a", 0, 0, 0], ["Sn", "6c", 0, 0, 0.2144], ["As", "6c", 0, 0, 0.3951]], "relaxed_in": "LDA", "starting_structure": "a calculated one, made by putting other elements into a structure from the Materials Project or the Crystallography Open Database and relaxing it with the learned potential PET-OMat", "before_relaxation": {"space_group": "R-3m", "cell": {"a": 4.015, "c": 26.041}, "sites": [["Li", "3a", 0, 0, 0], ["Sn", "6c", 0, 0, 0.2144], ["As", "6c", 0, 0, 0.3977]]}}, "notes_on_the_results": {"notes": ["Relaxed LiSn₂As₂: space group R-3m, 5 atoms in the primitive cell, 22.05 Å³ per atom, 5.94 g/cm³", "Neighbours: Li has 6 As at 2.74 Å [LiAs₆ octahedron]. Sn has 3 As at 2.68 Å and 3 Sn at 3.26 Å. As has 3 Sn at 2.68 Å and 3 Li at 2.74 Å. The shortest Li–Sn distance is 3.70 Å and Li–Li 3.95 Å.", "Formation energy: −0.264 eV per atom, from bcc Li (space group Im-3m), white Sn (space group I4_1/amd; LDA puts this form 18 meV per atom lower than grey Sn) and grey As (space group R-3m).", "Magnetism: no moments survive from a start with parallel spins.", "Band gap (LDA): none, so it is a metal. The density of states at the Fermi level, averaged over about 0.1 eV, is 0.29 per eV per atom."]}, "run_times": {"this_calculation": ["The learned potential PET-MAD, first guess at the structure, which DFT may not use (5 atoms): 10 s on 4 vCPUs (Intel Xeon).", "LDA single point, 3 runs (5 atoms): from 4 s (100 k-points, spin-polarised) to 5 s (392 k-points, spin-polarised, light settings) on 4 vCPUs (AMD EPYC), summing to 13 s.", "LDA relaxation, 2 runs (5 atoms): 10 s (432 k-points, 8 steps) and 22 s (800 k-points, 6 steps) on 4 vCPUs.", "LDA single point with band energies (5 atoms, 400 k-points, bands at 276 k-points): 9 s on 4 vCPUs (AMD EPYC).", "Together these used 4.3 vCPU-minutes."]}}